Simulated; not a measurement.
{"formula": "Sb3Br2F16", "space_group": "C2/c", "property": "magnetic ground state among collinear orders", "method": {"name": "r²SCAN+rVV10", "program": "dft", "known_error": "On insulators without a U in our tests, it told rightly whether a magnet has a net moment or is an antiferromagnet in 124 of 135, missed measured ordered moments by 0.4 μB on average, and gave an order to 9 of 22 that really have none. Its competing phases and elements may have used any of our builds. Put on one zero, their energies agreed within 0.13 meV per atom in nine of ten, but about one magnetic run in fifty ended in another state."}, "notes": ["The moments are spins alone, and a site's is that within a sphere whose radius is about 0.4 of its atom's shortest bond.", "The values with spin–orbit coupling rest on a further run, with no atom moved and the spins started along c. All the others leave it out."], "caution": "Some of these results are doubtful; see the notes after them.", "structure": {"cell": {"a": 12.472, "b": 7.549, "c": 14.276, "beta": 92.04}, "sites": [["Sb", "4c", 0.25, 0.25, 0], ["Sb", "8f", 0.1208, 0.3544, 0.6245], ["Br", "8f", 0.0666, 0.1643, 0.303], ["F", "8f", -0.0118, 0.4654, 0.6405], ["F", "8f", 0.0627, 0.2311, 0.5215], ["F", "8f", 0.1013, 0.1774, 0.7128], ["F", "8f", 0.1496, 0.148, 0.9166], ["F", "8f", 0.1473, 0.4458, 0.0254], ["F", "8f", 0.1852, 0.4837, 0.2086], ["F", "8f", 0.1941, 0.119, 0.0974], ["F", "8f", 0.2407, 0.224, 0.4052]], "relaxed_in": "r²SCAN+rVV10", "starting_structure": "a measured one from the Crystallography Open Database"}, "values": {"magnetic_order": "ferromagnetic", "kind_of_order_is_decided_in_this_method": false, "net_moment_μB_per_formula_unit": 1.0, "magnetisation_T": 0.035, "site_moments_μB": {"Br": 0.27}, "with_spin_orbit": {"sizes_of_spin_moments_μB": {"Br": 0.25}, "net_spin_moment_μB_per_formula_unit": 0.94}, "without_it_on_the_same_k_points": {"sizes_of_spin_moments_μB": {"Br": 0.27}, "net_spin_moment_μB_per_formula_unit": 1.0}, "list_of_orders": [{"order": "parallel spins", "energy_meV_per_magnetic_atom": 0}, {"order": "spins opposed in all of the Br–Br pairs at 6.16 Å and none at 6.42 Å", "energy_meV_per_magnetic_atom": 0.0}, {"order": "spins opposed in none of the Br–Br pairs at 6.16 Å and all at 6.42 Å", "energy_meV_per_magnetic_atom": 0.1}, {"order": "spins opposed in all of the Br–Br pairs at 6.16 Å and all at 6.42 Å", "energy_meV_per_magnetic_atom": 0.1}]}, "ground_state": {"method": "r²SCAN+rVV10", "program": "dft", "energy_above_hull_meV_per_atom": 2}, "notes_on_the_results": {"notes": ["By their coarse meshes of k-points, the list's energies can be several meV off.", "The crystal's relaxation moved far from the starting structure.", "Its volume ends 10% smaller and its cell's a ends 8% shorter than in the measured structure from which it began. The calculation leaves out thermal and zero-point expansion.", "The magnetic order is undecided, since the lowest states are too close to rank with confidence. One of them has opposed spins and no net moment, and the values are for another.", "This is the lowest state found from 16 collinear starts. The list's distances and energies, per Br, are from rougher runs with fewer k-points, on the structure relaxed from parallel spins. The list leaves out the state without moments, which lies at +133.", "In r²SCAN+rVV10, a gap as narrow as this crystal's is often half the real one, or less."]}}